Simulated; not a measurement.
{"title": "Dissociative adsorption, on bare Rh(111): HfCl₄ dissociates at its bond to Cl", "sort": "dissociative adsorption", "process": "Steps of this sort occur in chemical vapour and atomic layer deposition. These molecules and this surface are one of many combinations that were calculated for comparison, and need not be a working process.", "equation": "HfCl₄ → HfCl₃* + Cl*", "notation": "A star marks what is bound to the surface.", "surface": "bare Rh(111)", "molecules": ["HfCl₄, hafnium tetrachloride"], "series": [{"series": "on several surfaces: HfCl₄ dissociates at its bond to Cl", "what_changes": "the surface", "here": "bare Rh(111)"}, {"series": "on bare Rh(111): MCl₄ dissociates at its bond to Cl", "what_changes": "the central atom M", "here": "Hf"}, {"series": "on bare Rh(111): HfL₄ dissociates at its bond to L", "what_changes": "the ligand L", "here": "Cl"}], "method": {"slab": "The slab was cut from the bulk crystal, with 4 atomic layers. The lowest 2 are held at the bulk's places. The cell has r²SCAN+rVV10's own lattice constants. For this record DFT relaxed all but the 32 held atoms of the slab's 64 (Rh₆₄), in a periodic cell of 10.71 by 10.71 Å at 120° (0.99 nm²) that is 25 Å high.", "dft": "Plane-wave PAW DFT in our DFT code, with a cutoff of 510 eV (around which the plane waves fade out), a 3×3 mesh of k-points centred on Γ, Gaussian smearing of 0.2 eV and a dipole correction. Each gas is one molecule in a box, at the same cutoff. Structures were converged on r²SCAN+rVV10's own forces, to 0.03 eV/Å unless a doubt says otherwise, by our optimiser, in which a learned potential only chooses the next point. Each energy is then a single point with a search for lower electronic states, magnetic ones included. That search keeps the metal's magnetic order. The values in rev-vdW-DF2 and RPBE are such single points on r²SCAN+rVV10's structures, and not those methods' own minima or saddles. RPBE has no dispersion term, so can put a state that dispersion binds, as it does a large adsorbed molecule, far too high.", "search": "Paths were searched with the potential PET-MAD (PET-MAD-S 1.6, learned from r²SCAN without spin), with D3(BJ) added. From 6 choices of reacting atoms it relaxed 224 poses with the bonds half made, tried to climb from 32 of them to saddles, and drove the bonds from 20 other starts, and found 45 paths, repeats included. The choices were of these sorts: over one Rh atom; with the molecule's Hf brought to a Rh atom bonded to nine Rh, and its Cl to a Rh atom bonded to nine Rh; with only the ligand brought to a Rh atom bonded to nine Rh. A second learned potential made 178 further searches for saddles and relaxed 200 poses of the adsorbed gas. The path that is given began as the second potential's proposal. 10 of the lowest paths were then tried in DFT. The record gives one that runs downhill from the gas if there is one, and otherwise the lowest, preferring those without side reactions. Each saddle has a negative curvature in DFT, and was followed down on both sides. A lower path, or another reaction altogether, may exist. Any barrier between the gas and the path's start wasn't searched for in DFT.", "zero_point_terms": "They are harmonic, from the vibrations of 6 atoms at and around the reacting bonds, with all the others held. Each is for r²SCAN+rVV10's own states, and needn't suit a method whose value is between others.", "warnings": "The optimiser's points go through the program's interface for dynamics, which can warn of a trajectory's energy whenever the search jumps to an unrelated structure. A real change of electronic state at a given structure shows against its single point, and is then listed as a doubt."}, "known_errors": ["This sort of step missed our check against measurements. Against 10 barriers from the gas to the dissociation of H₂, CH₄ and NH₃ on elemental metals, derived from experiments, r²SCAN+rVV10 was off by 0.34 eV on average (55% of their mean size), and too low in 9. Of 24 differences over 0.3 eV between those cases, r²SCAN+rVV10 had the right sign in 24, and was off by 0.26 eV (35%) on average. Most of the references are for a rigid face, where ours relaxes. That of H₂ on Ru is on the way in from the gas, where ours is a later saddle. No precursor was checked.", "In 97 random steps of this kind, searched with one potential, a second search with twice the tries found a path more than 0.1 eV lower, or one with no barrier, in 16, where barriers averaged 0.9 eV. Three slower ones hadn't ended, and neither search can find a mechanism that wasn't among its routes.", "On our structures, mostly of non-metals, VASP's single points repeated 133 of r²SCAN+rVV10's barriers to 0.008 eV on average (1% of their mean size), and 159 reaction energies to 0.012 eV (1%). A finer k-mesh moved such values by under 0.01 eV on average (under 1%), and by 0.17 eV at most.", "Energies are electronic ones, extrapolated to no smearing, with no zero-point, thermal or entropy terms and no spin–orbit coupling. They hold for this slab and coverage, and the slab's size wasn't varied for this case."], "doubts": ["Some of these results are doubtful; see the notes after them."], "reacting_bonds": {"site_and_mechanism": "over one Rh atom", "bonds_to_break": ["Hf65–Cl66"], "pairs_that_the_search_drew_together": ["Hf65–Rh55", "Cl66–Rh55"]}, "outcome": "One saddle was found on the path.", "values": [{"quantity": "barrier", "definition": "The energy of the saddle less that of the path's start.", "eV": {"r²SCAN+rVV10": 0.16, "rev-vdW-DF2": 0.15, "RPBE": 0.25}, "agreement": "The slab's 2 methods with dispersion span 0.01 eV, or 6% of r²SCAN+rVV10's value.", "zero_point_term_to_add_eV": {"r²SCAN+rVV10": -0.01}}, {"quantity": "saddle's energy from the gas", "definition": "The energy of the saddle less that of the reactants apart. It's negative where the saddle lies below the gas's level.", "eV": {"r²SCAN+rVV10": -2.52, "rev-vdW-DF2": -1.98, "RPBE": -0.05}, "agreement": "The slab's 2 methods with dispersion agree on the sign, and span 0.54 eV, or 21% of r²SCAN+rVV10's value. RPBE, without dispersion, has the same sign as r²SCAN+rVV10.", "zero_point_term_to_add_eV": {"r²SCAN+rVV10": 0.01}}, {"quantity": "reverse barrier", "definition": "The energy of the saddle less that of the path's end.", "eV": {"r²SCAN+rVV10": 0.0, "rev-vdW-DF2": 0.01, "RPBE": 0.01}, "agreement": "The slab's 2 methods with dispersion span 0.01 eV.", "zero_point_term_to_add_eV": {"r²SCAN+rVV10": 0.0}}, {"quantity": "adsorption energy", "definition": "The energy of the path's start less that of the reactants apart. It's negative where the gas binds, before it reacts. Only places near the reacting sites were searched.", "eV": {"r²SCAN+rVV10": -2.68, "rev-vdW-DF2": -2.13, "RPBE": -0.3}, "agreement": "The slab's 2 methods with dispersion agree on the sign, and span 0.55 eV, or 21% of r²SCAN+rVV10's value. RPBE, without dispersion, has the same sign as r²SCAN+rVV10.", "zero_point_term_to_add_eV": {"r²SCAN+rVV10": 0.02}}, {"quantity": "reaction energy", "definition": "The energy of the path's end less that of the reactants apart. It's negative where the step releases energy. The product is the minimum in which this path ends, and may not be the lowest.", "eV": {"r²SCAN+rVV10": -2.52, "rev-vdW-DF2": -1.99, "RPBE": -0.06}, "agreement": "The slab's 2 methods with dispersion agree on the sign, and span 0.53 eV, or 21% of r²SCAN+rVV10's value. RPBE, without dispersion, has the same sign as r²SCAN+rVV10.", "zero_point_term_to_add_eV": {"r²SCAN+rVV10": 0.01}}, {"quantity": "reaction energy to the lowest product found", "definition": "The same equation's energy, to the lowest product of a separate search over sites and conformers, which a learned potential proposed and DFT relaxed. No path to that product was calculated. This case's series take this value. Its route or site, before it relaxed: with only the ligand brought to a Rh atom bonded to nine Rh. In it Hf65 is bonded to Cl66, Cl69, Cl68, Rh59, Rh64 and Rh63; Cl67 is bonded to Rh55, Rh50 and Rh51.", "eV": {"r²SCAN+rVV10": -2.62, "rev-vdW-DF2": -2.08, "RPBE": -0.21}, "agreement": "The slab's 2 methods with dispersion agree on the sign, and span 0.54 eV, or 21% of r²SCAN+rVV10's value. RPBE, without dispersion, has the same sign as r²SCAN+rVV10."}], "rate_constants": {"about": "log₁₀ of rates in s⁻¹ over one saddle at one site, by harmonic transition-state theory. Each takes its method's energies, and r²SCAN+rVV10's quantum vibrations of the atoms that the zero-point terms cover, with those under 50 cm⁻¹ raised to that. The spread is that of the methods with dispersion. It isn't the whole error, since tunnelling, other paths, anharmonic motion and the other atoms' entropy are left out. None is given where a barrier is too low for the theory, or from a molecule that the method binds by under 3kT. They haven't been checked against measurements, and aren't rates of growth or etching.", "tables": [{"of": "From the path's start over the saddle. The molecule can desorb instead, so this doesn't rank gases by how readily they react.", "rates": [{"celsius": 100, "log10_per_second": {"r²SCAN+rVV10": 10.5, "rev-vdW-DF2": 10.6, "RPBE": 9.2}, "spread_in_decades": 0.1}, {"celsius": 200, "log10_per_second": {"r²SCAN+rVV10": 10.9, "rev-vdW-DF2": 11.0, "RPBE": 9.9}, "spread_in_decades": 0.1}, {"celsius": 300, "log10_per_second": {"r²SCAN+rVV10": 11.2, "rev-vdW-DF2": 11.3, "RPBE": 10.4}, "spread_in_decades": 0.1}, {"celsius": 400, "log10_per_second": {"r²SCAN+rVV10": 11.4, "rev-vdW-DF2": 11.5, "RPBE": 10.7}, "spread_in_decades": 0.1}]}]}, "notes": ["In rev-vdW-DF2 the atoms' moments differ much from r²SCAN+rVV10's in the surface before the step, the path's start, the saddle and the path's end.", "In RPBE the atoms' moments differ much from r²SCAN+rVV10's in the surface before the step, the path's start, the saddle and the path's end."], "states": {"about": "All of these are r²SCAN+rVV10's, unless a key names another method. An atom's number is its place in the cell, and a bonded neighbour is any atom within about 1.3 times the sum of the covalent radii, which at a saddle can be a mere contact. Energies count from the surface before the step, with any arriving gas far away. An imaginary wavenumber is from DFT's curvature along a direction that the optimiser's model gave, so its size is a lower limit. Atoms' moments are Hirshfeld's. Where a molecule has no bound empty level, its LUMO is a state of its box. A d band's centre is taken from 10 eV below the Fermi level to 5 eV above. The dipole is the whole cell's, and is positive where its positive end is on top.", "in_order": [{"state": "the surface before the step", "is": "a minimum", "bonded_neighbours_Å": {"Rh55": "9 Rh at 2.66 to 2.68"}, "bader_charges_e": {"Rh55": -0.05}, "moments_muB": {"cell": 0.5, "Rh55": -0.46}, "work_function_eV": 5.22, "d_band_centres_from_the_fermi_level_eV": {"Rh55": -1.95}, "cell's_moment_by_method_muB": {"r²SCAN+rVV10": 0.5, "rev-vdW-DF2": 0.0, "RPBE": 0.0}, "dipole_e_Å": 0.01}, {"state": "the arriving gas", "is": "a molecule of HfCl₄", "lengths_Å": {"Hf65–Cl66": 2.3}, "bonded_neighbours_Å": {"Hf65": "Cl69 2.30, Cl66 2.30, Cl68 2.30, Cl67 2.30", "Cl66": "Hf65 2.30"}, "bader_charges_e": {"Hf65": 2.39, "Cl66": -0.6}, "homo_lumo_gap_eV": {"r²SCAN+rVV10": 5.88}}, {"state": "the path's start", "is": "a minimum", "energy_eV": -2.68, "lengths_Å": {"Hf65–Cl66": 2.5, "Hf65–Rh55": 2.92, "Cl66–Rh55": 2.44}, "bonded_neighbours_Å": {"Rh55": "Cl66 2.44, 9 Rh at 2.66 to 2.78, Hf65 2.92", "Hf65": "Cl67 2.34, Cl66 2.50, Cl68 2.51, Cl69 2.51, Rh51 2.47, Rh55 2.92, Rh56 3.24, Rh50 3.28", "Cl66": "Rh55 2.44, Hf65 2.50"}, "bader_charges_e": {"Rh55": -0.02, "Hf65": 2.19, "Cl66": -0.56, "sum over the atoms from the gas": -0.14}, "moments_muB": {"cell": 1.31, "Rh55": -0.17, "Hf65": 0.01, "Cl66": -0.02}, "work_function_eV": 5.51, "dipole_e_Å": -0.16, "other_bonds_since_the_reactants": "Rh50–Hf65, Rh50–Cl69, Rh51–Hf65, Rh56–Hf65 and Rh56–Cl68 formed"}, {"state": "the saddle", "is": "a saddle", "energy_eV": -2.52, "lengths_Å": {"Hf65–Cl66": 3.09, "Hf65–Rh55": 2.82, "Cl66–Rh55": 2.43}, "imaginary_wavenumber_per_cm": 34, "bonded_neighbours_Å": {"Rh55": "Cl66 2.43, 9 Rh at 2.63 to 2.74, Hf65 2.82", "Hf65": "Cl67 2.34, Cl69 2.45, Cl68 2.47, Cl66 3.09, Rh51 2.45, Rh55 2.82, Rh50 3.15, Rh56 3.22", "Cl66": "Rh55 2.43, Rh59 2.51, Rh54 2.61, Hf65 3.09"}, "bader_charges_e": {"Rh55": -0.08, "Hf65": 2.12, "Cl66": -0.49, "sum over the atoms from the gas": -0.15}, "moments_muB": {"cell": 1.55, "Rh55": -0.17, "Hf65": 0.01, "Cl66": -0.03}, "work_function_eV": 5.32, "dipole_e_Å": -0.05, "other_bonds_since_the_reactants": "Rh50–Hf65, Rh50–Cl69, Rh51–Hf65, Rh54–Cl66, Rh56–Hf65, Rh56–Cl68 and Rh59–Cl66 formed"}, {"state": "the path's end", "is": "a minimum", "energy_eV": -2.52, "lengths_Å": {"Hf65–Cl66": 3.37, "Hf65–Rh55": 2.89, "Cl66–Rh55": 2.44}, "bonded_neighbours_Å": {"Rh55": "Cl66 2.44, 9 Rh at 2.65 to 2.75, Hf65 2.89", "Hf65": "Cl67 2.34, Cl69 2.44, Cl68 2.45, Rh51 2.42, Rh55 2.89, Rh56 3.19, Rh50 3.21", "Cl66": "Rh59 2.43, Rh55 2.44, Rh54 2.52"}, "bader_charges_e": {"Rh55": -0.07, "Hf65": 2.12, "Cl66": -0.46, "sum over the atoms from the gas": -0.14}, "moments_muB": {"cell": 1.64, "Rh55": -0.17, "Hf65": 0.01, "Cl66": -0.02}, "work_function_eV": 5.25, "dipole_e_Å": -0.02, "other_bonds_since_the_reactants": "Rh50–Hf65, Rh50–Cl69, Rh51–Hf65, Rh54–Cl66, Rh56–Hf65, Rh56–Cl68 and Rh59–Cl66 formed"}]}, "structures": {"about": "Positions in Å of the reacting groups and the atoms that hold them, with the vacuum along +z. The slab is periodic in its plane, so two bonded atoms may be printed a cell apart. The minima and saddles are r²SCAN+rVV10's.", "the path's start": "Rh50 4.01 -0.80 12.59; Rh51 2.63 1.54 12.50; Rh54 6.72 -0.80 12.49; Rh55 5.41 1.54 12.58; Rh56 4.01 3.89 12.60; Rh59 8.07 1.55 12.49; Hf65 3.52 1.57 14.81; Cl66 6.02 1.56 14.94; Cl67 1.75 1.57 16.34; Cl68 3.78 4.06 14.99; Cl69 3.75 -0.92 14.98", "the saddle": "Rh50 4.00 -0.81 12.60; Rh51 2.62 1.54 12.50; Rh54 6.71 -0.82 12.52; Rh55 5.36 1.55 12.51; Rh56 4.02 3.88 12.61; Rh59 8.07 1.57 12.52; Hf65 3.62 1.49 14.73; Cl66 6.65 0.92 14.47; Cl67 1.77 1.72 16.14; Cl68 4.45 3.79 15.05; Cl69 3.93 -0.93 15.06", "the path's end": "Rh50 4.00 -0.80 12.61; Rh51 2.61 1.54 12.47; Rh54 6.72 -0.82 12.52; Rh55 5.35 1.55 12.53; Rh56 4.02 3.88 12.62; Rh59 8.08 1.57 12.51; Hf65 3.47 1.55 14.73; Cl66 6.75 0.85 14.41; Cl67 1.57 1.79 16.06; Cl68 4.42 3.78 15.08; Cl69 3.92 -0.82 15.10"}, "notes_on_the_results": {"doubts": ["In r²SCAN+rVV10 this slab is slightly lower with weak magnetic moments, which are probably an artefact of the functional."]}, "run_times": ["search for the step's paths with the learned potential PET-MAD and D3(BJ) (69 atoms): 1,867 s on 16 vCPUs (Intel Xeon).", "first guesses at the step's saddles with the learned potential PET-MAD and D3(BJ) (69 atoms): 235 s on 16 vCPUs (Intel Xeon).", "searches for saddles and their ends with a learned potential, and not DFT, 3 runs (69 atoms): 16 to 136 s each on one shared H100.", "turning groups about their bonds, with no energies: 2 s on 4 vCPUs (AMD EPYC).", "relaxations with a learned potential, and not DFT, 2 runs (69 atoms): 33 to 37 s each on one shared H100.", "checks of the proposed structures with the learned potential PET-MAD and D3(BJ), 2 runs (69 atoms): 19 to 79 s each on 8 vCPUs (AMD EPYC).", "r²SCAN+rVV10 relaxation in our DFT code, with the learned potential PET-MAD choosing the steps, 10 runs (64 to 69 atoms): 170 to 1,209 s each on 16 vCPUs (AMD EPYC, Intel Xeon).", "r²SCAN+rVV10 single point in our DFT code, with a search for lower electronic states, 13 runs (64 to 69 atoms): 416 to 2,194 s each on 16 vCPUs (AMD EPYC, AMD EPYC 9755, Intel Xeon).", "r²SCAN+rVV10 relaxation of a molecule in our DFT code, with the learned potential PET-MAD choosing the steps (5 atoms): 16 s on 8 vCPUs (AMD EPYC).", "r²SCAN+rVV10 single point of a molecule in our DFT code, with a search for lower electronic states (5 atoms): 28 s on 8 vCPUs (AMD EPYC).", "r²SCAN+rVV10 search for saddles and their ends in our DFT code, with the learned potential PET-MAD choosing the steps (69 atoms): 17,952 s on 16 vCPUs (Intel Xeon).", "search for the lowest product with the learned potential PET-MAD and D3(BJ) (69 atoms): 224 s on 16 vCPUs (Intel Xeon).", "rev-vdW-DF2 single point in our DFT code, with a search for lower electronic states, 2 runs (64 to 69 atoms): 252 to 278 s each on 16 vCPUs (AMD EPYC).", "RPBE single point in our DFT code, with a search for lower electronic states, 2 runs (64 to 69 atoms): 229 to 609 s each on 16 vCPUs (AMD EPYC, Intel Xeon).", "rev-vdW-DF2 single point of a molecule in our DFT code, with a search for lower electronic states (5 atoms): 20 s on 8 vCPUs (AMD EPYC).", "RPBE single point of a molecule in our DFT code, with a search for lower electronic states (5 atoms): 10 s on 8 vCPUs (AMD EPYC).", "rev-vdW-DF2 single points on 3 structures in our DFT code, with a search for lower electronic states (69 atoms): 750 s on 16 vCPUs (AMD EPYC).", "RPBE single points on 3 structures in our DFT code, with a search for lower electronic states (69 atoms): 578 s on 16 vCPUs (AMD EPYC).", "r²SCAN+rVV10 force constants by finite differences in our DFT code, 4 runs (64 to 69 atoms): 913 to 4,522 s each on 16 vCPUs (AMD EPYC, AMD EPYC 9R45, Intel Xeon).", "r²SCAN+rVV10 force constants by finite differences in our DFT code (5 atoms): 83 s on 8 vCPUs (AMD EPYC)."]}